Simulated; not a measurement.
{"material": "amorphous SiO₂/largely crystalline HfO₂ with an oxide layer of 75% La and 25% Lu", "family": "dipole layers between amorphous silica and largely crystalline hafnia", "design": {"dopant": "Lu", "codopant": "La", "share": 75}, "added_cations_1e14_per_cm2": {"La": 5.44, "Lu": 1.81}, "method": "Learned potentials made this structure. NEP89 quenched the two films, and PET-MAD relaxed them, and then, with every mass set to 25 u, melted the middle of the stack at 5000 K, held it at 3200 K for 4.5 ps, cooled it to 1400 K in 9 ps and then to 100 K, and relaxed it. r²SCAN at 500 eV (PAW, Γ point, dipole correction) then relaxed it for up to 12 steps, towards 0.12 eV/Å. Atoms tagged 0 stayed where the potentials put them, and those tagged 2 moved as one body. The undoped stacks' and crystalline oxides' values were calculated beforehand in the DFT code, with the same PAW files. A threshold shift is the vacuum step of a blank, which is the same stack with a layer of HfO₂, less this stack's.", "check_against_measurements": "This method missed its check: for six elements, differences between mean shifts were 0.32 V off, where 0.25 was allowed and predicting no change gives 0.44. That supports a large change's direction, and not its size. The other quantities are unchecked. No measured shift was compared for Lu.", "limits": "There is no silicon channel, gate metal or fixed charge, and the layer was put at the interface by hand. The potentials have no explicit long-range electrostatics. PET-MAD's energies favour large dipoles more than r²SCAN's do, so it probably exaggerates differences between layers. The slab's free faces can set its gap. The melt's height is fixed by an assumed volume for each oxide, which the added thickness mostly repeats.", "note": "This is one small glass. Its step scatters from glass to glass by 0.6 to 1.2 V, depending on the layer, so only the mean of many is a prediction. A state's shares are as the DFT code divides it among the atoms, and another division would give other shares.", "zero_of_the_shifts": "The blank only adds HfO₂ to HfO₂, which should shift nothing, yet its vacuum step lies 0.26 ± 0.05 V from that of the stack with no layer, for an unknown cause. So the zero of these shifts is unsure by about that much, and those from the blank were mostly more negative than the measured ones.", "threshold_shift_of_all_cells_V": {"mean": -0.518, "standard_error": 0.065, "cells": 128, "mean_from_the_stack_with_no_layer": -0.254}, "r2SCAN": {"vacuum_step_hafnia_less_silica_eV": -0.786, "slab_gap_eV": 4.446, "highest_filled_state_shares": {"O": 0.92, "Si": 0.0, "Hf": 0.04, "La": 0.02, "Lu": 0.01}, "lowest_empty_state_shares": {"O": 0.39, "Si": 0.0, "Hf": 0.6, "La": 0.0, "Lu": 0.0}, "threshold_shift_V": -0.19, "largest_force_left_eV_per_angstrom": 0.102, "dopants": {"La": {"effective_coordination_number": 5.13, "oxygen_bond_angstrom": 2.392, "share_of_its_oxygens_on_Si": 0.57, "share_of_its_oxygens_on_Hf": 0.39}, "Lu": {"effective_coordination_number": 5.31, "oxygen_bond_angstrom": 2.212, "share_of_its_oxygens_on_Si": 0.6, "share_of_its_oxygens_on_Hf": 0.5}}, "Si_O_Si_bridges": 40, "oxygens_on_one_Si": 16, "O_O_bonds": 0}, "structure_from_the_learned_potentials": {"cell_angstrom": [10.5, 10.5, 30.0], "elements": "O O O O O O Si O Si Si Si O O O O O Si Si Si O O O O O O Si Si Si O O O Si O O O O Si O O O O Si O O O O Si Si O O Si Si O O Si O O O O O Si Si Si Si O O O Si O O O Si O O Hf O O Hf O Hf O O O Hf O Hf O O O O Hf O Hf Hf Hf Hf O O O O O O Hf O O O Hf O Hf O O O O Hf O O Hf Hf O O O Hf O O Hf O Hf O O O Hf Hf O O O Hf Hf O O O O Hf O O La O Lu O O La O O La O Lu O O O O O O La La La", "tags": "10111001101101000101001001100010000101111001000010001111001111100101010121112212222122111221211121121122211112112222121221122112211122122111222111111111111111111111", "positions_angstrom": [[7.419, 2.457, 10.108], [5.072, 6.774, 6.77], [5.534, 6.287, 10.23], [4.078, 2.12, 14.636], [2.666, 8.366, 11.492], [7.881, 7.636, 6.433], [1.552, 8.604, 6.776], [8.029, 6.893, 10.466], [4.358, 5.278, 10.008], [4.148, 9.952, 6.608], [8.377, 10.264, 11.972], [6.061, 8.525, 11.306], [2.979, 3.093, 6.678], [1.814, 0.256, 12.573], [3.766, 5.393, 8.5], [9.77, 1.144, 8.865], [4.413, 2.364, 6.909], [8.783, 7.522, 13.397], [8.202, 1.289, 9.269], [5.001, 3.825, 10.386], [1.189, 4.68, 8.259], [5.832, 3.13, 6.601], [4.966, 1.03, 17.102], [2.469, 7.542, 7.64], [9.342, 5.638, 5.712], [2.043, 6.796, 11.378], [2.187, 9.92, 11.233], [9.357, 4.074, 6.159], [6.7, 7.83, 8.625], [0.802, 9.751, 7.639], [1.15, 6.696, 10.03], [0.252, 5.694, 9.12], [4.373, 0.968, 6.061], [9.897, 6.681, 8.12], [2.63, 5.498, 6.177], [7.39, 4.518, 11.498], [3.447, 0.871, 9.062], [9.831, 7.377, 14.613], [0.899, 9.895, 10.239], [5.794, 2.568, 12.392], [3.227, 5.644, 11.135], [7.42, 2.819, 6.881], [1.883, 1.278, 8.879], [3.716, 4.552, 16.725], [0.444, 3.66, 6.071], [4.423, 2.023, 8.497], [1.805, 4.212, 6.803], [0.62, 0.262, 8.878], [1.292, 8.386, 20.726], [3.784, 10.035, 8.201], [9.432, 7.019, 6.58], [6.34, 7.835, 7.047], [8.942, 8.744, 12.343], [9.763, 4.947, 10.209], [6.562, 7.523, 10.192], [0.255, 0.024, 14.664], [8.34, 2.939, 5.473], [7.462, 1.465, 7.814], [9.074, 6.049, 12.615], [3.449, 0.362, 10.634], [0.411, 0.904, 13.346], [8.562, 5.556, 11.136], [3.133, 5.505, 15.477], [3.541, 6.37, 7.225], [8.438, 3.956, 7.557], [8.066, 0.019, 10.338], [2.795, 9.296, 5.903], [6.419, 3.282, 11.098], [5.598, 9.187, 6.483], [2.858, 10.434, 16.179], [0.24, 7.899, 6.036], [4.447, 10.15, 16.32], [7.921, 3.118, 22.509], [3.861, 2.975, 18.786], [2.527, 6.611, 20.325], [6.487, 5.141, 17.165], [7.921, 10.119, 22.51], [4.083, 1.364, 23.006], [1.607, 6.027, 15.946], [1.417, 6.613, 24.101], [7.965, 1.366, 24.466], [10.449, 6.615, 22.707], [10.448, 3.115, 22.709], [7.8, 3.177, 20.305], [2.712, 4.864, 24.477], [1.418, 3.113, 24.102], [1.082, 10.093, 18.771], [1.363, 1.52, 20.434], [9.187, 1.475, 20.8], [7.964, 4.866, 24.464], [6.672, 3.113, 24.096], [3.881, 8.312, 20.806], [9.335, 4.864, 22.994], [2.641, 3.184, 20.451], [5.076, 4.735, 18.558], [7.902, 10.326, 20.414], [0.271, 1.364, 24.522], [9.232, 6.535, 18.839], [6.276, 9.961, 19.33], [5.525, 1.363, 24.527], [7.442, 2.458, 15.493], [5.193, 10.075, 14.858], [1.418, 10.113, 24.102], [0.271, 4.865, 24.523], [2.671, 6.617, 22.52], [2.655, 4.425, 14.316], [7.751, 3.563, 16.995], [9.02, 4.778, 20.904], [5.175, 1.244, 19.238], [10.447, 10.113, 22.711], [1.18, 2.497, 17.723], [3.892, 1.388, 20.89], [5.196, 10.114, 22.714], [6.672, 6.612, 24.095], [2.712, 1.367, 24.478], [5.524, 8.362, 24.527], [4.974, 8.382, 18.974], [9.335, 1.364, 22.994], [8.886, 8.399, 20.77], [2.67, 3.118, 22.519], [7.922, 6.618, 22.509], [7.921, 6.445, 20.342], [1.46, 4.757, 20.07], [2.712, 8.366, 24.476], [4.084, 8.363, 23.004], [6.716, 7.395, 19.017], [10.38, 8.399, 19.126], [5.525, 4.863, 24.527], [7.964, 8.365, 24.464], [9.057, 2.993, 18.585], [2.39, 10.114, 20.402], [0.0, 1.362, 18.966], [0.27, 8.362, 24.524], [5.196, 3.114, 22.714], [1.394, 7.039, 18.668], [6.672, 10.112, 24.096], [9.335, 8.364, 22.994], [4.066, 6.487, 18.882], [6.579, 4.885, 20.065], [6.648, 1.513, 20.662], [5.196, 6.613, 22.712], [4.083, 4.863, 23.006], [2.67, 10.12, 22.52], [3.78, 10.165, 18.998], [5.283, 8.234, 13.452], [6.436, 2.882, 18.533], [6.167, 1.442, 14.212], [7.143, 0.052, 12.945], [1.32, 6.432, 12.726], [0.464, 4.991, 17.968], [0.832, 2.477, 13.489], [4.004, 6.708, 14.846], [3.204, 2.789, 12.829], [7.329, 7.461, 14.134], [3.126, 2.256, 16.622], [4.9, 8.743, 17.012], [9.147, 4.927, 16.327], [3.868, 4.816, 20.872], [9.116, 10.286, 18.86], [9.651, 0.758, 12.312], [9.925, 8.352, 17.129], [1.124, 8.712, 15.72], [0.287, 5.008, 14.178], [8.028, 7.106, 16.666]]}, "structure_after_r2SCAN": {"cell_angstrom": [10.5, 10.5, 30.0], "elements": "O O O O O O Si O Si Si Si O O O O O Si Si Si O O O O O O Si Si Si O O O Si O O O O Si O O O O Si O O O O Si Si O O Si Si O O Si O O O O O Si Si Si Si O O O Si O O O Si O O Hf O O Hf O Hf O O O Hf O Hf O O O O Hf O Hf Hf Hf Hf O O O O O O Hf O O O Hf O Hf O O O O Hf O O Hf Hf O O O Hf O O Hf O Hf O O O Hf Hf O O O Hf Hf O O O O Hf O O La O Lu O O La O O La O Lu O O O O O O La La La", "tags": "10111001101101000101001001100010000101111001000010001111001111100101010121112212222122111221211121121122211112112222121221122112211122122111222111111111111111111111", "positions_angstrom": [[7.536, 2.554, 10.04], [5.072, 6.774, 6.77], [5.483, 6.399, 10.297], [4.416, 2.391, 14.498], [2.814, 8.336, 11.301], [7.881, 7.636, 6.433], [1.552, 8.604, 6.776], [8.04, 6.898, 10.451], [4.398, 5.306, 9.994], [4.148, 9.952, 6.608], [8.552, 10.327, 11.929], [6.181, 8.662, 11.239], [2.979, 3.093, 6.678], [1.869, 0.032, 12.612], [3.766, 5.393, 8.5], [9.77, 1.144, 8.865], [4.413, 2.364, 6.909], [9.018, 7.621, 13.297], [8.202, 1.289, 9.269], [5.114, 3.881, 10.326], [1.189, 4.68, 8.259], [5.832, 3.13, 6.601], [5.428, 1.262, 16.82], [2.469, 7.542, 7.64], [9.342, 5.638, 5.712], [2.127, 6.808, 11.313], [2.248, 9.869, 11.187], [9.357, 4.074, 6.159], [6.7, 7.83, 8.625], [0.802, 9.751, 7.639], [1.168, 6.685, 10.012], [0.252, 5.694, 9.12], [4.373, 0.968, 6.061], [9.897, 6.681, 8.12], [2.63, 5.498, 6.177], [7.442, 4.577, 11.53], [3.447, 0.871, 9.062], [10.1, 7.55, 14.478], [0.941, 9.882, 10.219], [5.942, 2.531, 12.269], [3.22, 5.552, 11.097], [7.42, 2.819, 6.881], [1.883, 1.278, 8.879], [4.074, 4.845, 16.539], [0.444, 3.66, 6.071], [4.423, 2.023, 8.497], [1.805, 4.212, 6.803], [0.62, 0.262, 8.878], [1.888, 8.666, 20.496], [3.784, 10.035, 8.201], [9.432, 7.019, 6.58], [6.34, 7.835, 7.047], [9.147, 8.806, 12.2], [9.77, 4.933, 10.186], [6.59, 7.567, 10.193], [0.31, 0.293, 14.622], [8.34, 2.939, 5.473], [7.462, 1.465, 7.814], [9.225, 6.117, 12.562], [3.463, 0.393, 10.632], [0.566, 0.992, 13.219], [8.622, 5.594, 11.138], [3.372, 5.707, 15.308], [3.541, 6.37, 7.225], [8.438, 3.956, 7.557], [8.075, 0.056, 10.338], [2.795, 9.296, 5.903], [6.53, 3.336, 11.032], [5.598, 9.187, 6.483], [3.165, 10.656, 16.094], [0.24, 7.899, 6.036], [4.754, 10.383, 16.16], [8.541, 3.413, 22.24], [4.37, 3.232, 18.525], [3.089, 6.907, 20.074], [6.947, 5.419, 16.948], [8.54, 10.414, 22.241], [4.702, 1.66, 22.738], [1.862, 6.201, 15.792], [2.037, 6.909, 23.833], [8.584, 1.662, 24.198], [11.069, 6.911, 22.439], [11.068, 3.41, 22.441], [8.348, 3.477, 20.06], [3.332, 5.159, 24.209], [2.037, 3.409, 23.833], [1.588, 10.39, 18.602], [1.935, 1.825, 20.186], [9.773, 1.755, 20.546], [8.584, 5.161, 24.196], [7.292, 3.408, 23.827], [4.481, 8.61, 20.559], [9.954, 5.16, 22.725], [3.199, 3.46, 20.206], [5.564, 5.016, 18.375], [8.46, 10.613, 20.14], [0.891, 1.659, 24.253], [9.752, 6.826, 18.592], [6.815, 10.245, 19.078], [6.145, 1.658, 24.258], [7.856, 2.765, 15.232], [5.321, 10.316, 14.623], [2.038, 10.408, 23.833], [0.89, 5.16, 24.255], [3.291, 6.913, 22.251], [2.872, 4.56, 14.218], [8.182, 3.824, 16.762], [9.607, 5.071, 20.626], [5.732, 1.516, 18.98], [11.067, 10.409, 22.442], [1.641, 2.822, 17.512], [4.482, 1.676, 20.631], [5.815, 10.409, 22.446], [7.291, 6.908, 23.826], [3.332, 1.662, 24.21], [6.144, 8.658, 24.258], [5.52, 8.668, 18.727], [9.954, 1.66, 22.726], [9.478, 8.7, 20.504], [3.289, 3.414, 22.25], [8.542, 6.913, 22.24], [8.478, 6.737, 20.103], [2.051, 5.059, 19.894], [3.332, 8.662, 24.207], [4.704, 8.659, 22.736], [7.265, 7.694, 18.79], [10.957, 8.676, 18.88], [6.144, 5.159, 24.258], [8.584, 8.661, 24.195], [9.537, 3.27, 18.338], [2.947, 10.415, 20.162], [0.51, 1.642, 18.748], [0.89, 8.658, 24.255], [5.815, 3.409, 22.446], [1.922, 7.296, 18.452], [7.291, 10.408, 23.828], [9.955, 8.659, 22.725], [4.605, 6.795, 18.634], [7.159, 5.177, 19.806], [7.227, 1.794, 20.395], [5.816, 6.908, 22.444], [4.702, 5.159, 22.737], [3.289, 10.415, 22.251], [4.307, 10.448, 18.736], [5.558, 8.405, 13.424], [6.912, 3.162, 18.3], [6.451, 1.622, 14.165], [7.399, 0.107, 12.985], [1.445, 6.588, 12.703], [0.902, 5.242, 17.837], [1.113, 2.529, 13.208], [4.16, 6.934, 14.632], [3.459, 2.946, 12.694], [7.6, 7.593, 14.09], [3.563, 2.578, 16.468], [5.354, 8.988, 16.767], [9.594, 5.149, 16.121], [4.508, 5.071, 20.569], [9.612, 10.618, 18.56], [9.824, 0.851, 12.155], [10.466, 8.638, 16.915], [1.477, 8.962, 15.34], [0.502, 5.063, 14.102], [8.512, 7.379, 16.494]]}, "run_times": ["melt and quench of 2 cells with the learned potential PET-MAD, 64 runs (164 atoms): 2,238 to 6,788 s each on 4 vCPUs (AMD EPYC, Intel Xeon).", "r²SCAN relaxation, 128 runs (164 atoms): 142 to 1,430 s each on 16 vCPUs (AMD EPYC, Intel Xeon).", "HSE06 single point, 4 runs (164 atoms): 454 to 847 s each on 16 vCPUs (AMD EPYC, Intel Xeon)."]}